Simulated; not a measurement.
{"title": "A matched pair for the selective deposition of Ru: RuO₄, with EtSH as the inhibitor, on Cu(111) and on SiOCH", "precursor": "RuO₄ [ruthenium tetroxide]", "inhibitor": "EtSH [ethanethiol]", "co-reactant": "H₂ [hydrogen]", "series": ["Selective deposition: RuO₄ [ruthenium tetroxide], after each inhibitor, on two surfaces. The first is bare Cu(111), and the second is methylated amorphous SiO₂ (a model of SiOCH), with 2.8 Si–CH₃ and 1.4 OH per nm²"], "method": "Plane-wave PAW DFT, on periodic slabs. Learned potentials quenched any glass and proposed the poses and paths, and r²SCAN+rVV10 refined the lowest, so it gives the structures, bond lengths and charges. The other functionals' energies are single points on those structures, with hybrids only where the slab has a gap. A lower pose or path may exist, and only a few sorts of first reaction were searched. On a layer those were up to three sorts at what is left of the surface, and one attack on the inhibitor.", "known_errors": "Such calculations failed our test of whether they predict a measured selectivity. A kinetic rule, which we fixed beforehand, turned their energies into a call of growth on one surface, on the other, or with no selectivity. It was right for 22 of 50 published cases (44%), where always saying “no selectivity” is right for 25. Of the 25 selective cases it got 6 and had 3 backwards, and it called 9 of the other 25 selective. Where all the functionals agreed it was right for 19 of 38. On 24 further cases it got 11, as does that same guess. This tests the slabs, the energies and that rule together, and says nothing of any one energy's accuracy. The simpler comparisons of rates that are given here weren't tested themselves, and neither they nor the methods' agreement should be read as a forecast of whether or where a film grows. Each surface is one small, ideal patch, which is taken to stay as it is. A rate is that of the most reactive site that was found, however scarce, so a face with few such sites can seem as reactive as one with many. Steps, grain boundaries, dirt, later reactions, the precursor's decomposition in the gas and the growth of nuclei are left out, so a ratio of first steps' rates isn't a film's selectivity. This method's transition states missed our check against measurements: r²SCAN+rVV10 put 18 of 19, mostly of small molecules on silicon and metals, lower against the gas than experiments do, and was off by 0.38 eV on average (76% of their mean size, or 3.7 decades in a rate at 250 °C), and rev-vdW-DF2 by 0.30 eV (59%). A second check judged r²SCAN+rVV10's mean errors by pass marks that we fixed beforehand. Its measurements are mostly of small molecules, and its desorptions mostly of weakly bound ones, near 200 K. The 55 free-energy barriers to desorption from metals were 22% off, mostly too high, which passes, but is no better than guessing one value for all (rev-vdW-DF2 was 30% off, mostly too low, and misses). Without Au and Ag r²SCAN+rVV10's error is 32%, which would miss. The 31 on bare oxides and graphite were 18% off, which passes (rev-vdW-DF2 was 29% off, and misses). The 20 prefactors of desorption were 1.5 decades off, mostly too high, which only just passes, but is no better than guessing one value for all. The 16 free-energy barriers to a first reaction on metals were 26% off, mostly too low, which misses (rev-vdW-DF2 was 26% off, mostly too low, and misses). The 14 free-energy barriers to a layer's decomposition on metals were 51% off, mostly too high, which misses, and is no better than guessing one value for all (rev-vdW-DF2 was 50% off, and misses). The worst was four times too high, in a perfect layer that left its fragments no free site, and 3 more layers gave no value. The 10 chances that a precursor reacts at a collision were 4.2 decades off, too high in 8, which misses, and is no better than guessing one value for all (rev-vdW-DF2 was 4.0 decades off, too high in 8, and misses). About half of those references are our estimates from the dose that saturates a face, whereas the calculation is for its best site. The 12 chances that H₂ or CH₄ reacts at a collision with a metal were 1.6 decades off, too high in 12, which passes (rev-vdW-DF2 was 1.0 decades off, too high in 10, and passes). The 43 full layers' densities were 27% off, which misses. On metals the outcome was right for 42 of 43 molecules that react on heating, and 18 of 27 that leave whole, which misses. Another 5 of its slowest cases hadn't ended. No rate was checked for a precursor of Mo, Ru or Hf, on a native oxide, or for any precursor on a layer. The SiOCH slab may not be in its lowest form. ", "definitions": "Energies are electronic ones, in eV, with no zero-point term. A binding energy, a top and a reaction energy count from the surface and the molecule apart, and are negative where they lie lower. A reaction's top is its highest saddle, or what stands in for one, and its products may lie higher still. Its barrier is that top above the whole molecule's bound state, as it's given. No barrier was searched between that state and the gas or a path's start, so the desorption barrier is taken as the binding's size. A reaction's values are those of the site where its path was followed, and its product may lie lower at another. A table of the fastest reaction's rates takes each method's own fastest at each temperature. But on a layer each reaction's way in from the gas was followed too, and gives the top where it's the harder step. A layer's loss counts from the intact layer, with any co-reactant apart. It's that of one of the better-held molecules, so a weaker one may go sooner, and the last ones later. A method that has no value for it is given r²SCAN+rVV10's in the fates. Those and the uptakes are a freshly dosed layer's, before any co-reactant. A star marks what is bound to the surface, and ·H a molecule or ligand that has taken up a hydrogen.", "rates": {"about": "Rates are by transition-state theory, from each named method's energies on r²SCAN+rVV10's structures, with a value for each temperature. The spread is the range of the methods' logarithms. rev-vdW-DF2 and optB88-vdW are close kin, so their agreement shows little. Gases are ideal, with their translation, rigid rotation, symmetry number and spin. Calculated vibrations are r²SCAN+rVV10's harmonic ones, of the whole molecule and of the surface's light atoms that it engages. A small imaginary one counts as real, and any under 50 cm⁻¹ is raised to that. Vibrations from the clean face are r²SCAN+rVV10's harmonic ones for the same sort of state without the inhibitor, so they leave out any entropy that crowding takes. Estimated vibrations come from a rule of ours, which turns a gas's rigid motions into soft vibrations and is fitted to calculated ones, so their prefactors are only typical ones. On 919 calculated states, most of them outside that fit, it misses the free energy's thermal part by 12% on average (about 13-fold in a rate at 280 °C), and by far more with bulky ligands, so it's shifted to match a like calculated state where there is one. Every site is taken to cover 0.2 nm², to match the calculated one, to ignore its neighbours and to trap each molecule that strikes it while it's empty. Desorption follows from that by detailed balance. “At once” marks a constant over kT/h, about 10¹³ s⁻¹, where this theory fails and no spread is given. A reaction's rate is how fast an unreacted site is converted for good, if that were its only reaction. A product can fall back until its by-product leaves, or until a further step uses it up, which is assumed to take a second. Only the time that a site spends unreacted is counted, so a rate can exceed that step's. A layer's group that leaves as a molecule counts as lost only once it's in the gas. An H atom that splits off an arriving molecule on a metal is assumed not to return. The rate includes the wait for a molecule, so it can't exceed the collisions, and methods that all reach that limit may still differ on the barrier. Tunnelling, other conformers and a weakly bound molecule's free gliding are left out, so the spread isn't the whole error. These are single steps on an ideal face, and not rates of growth.", "celsius": [150, 250, 350], "pressures_Pa": {"precursor": 10, "inhibitor": 100, "co-reactant": 100}}, "surfaces": {"Cu(111)": {"is": "bare Cu(111)", "work_function_eV": {"r²SCAN+rVV10": 4.93}}, "SiOCH": {"is": "methylated amorphous SiO₂ (a model of SiOCH), with 2.8 Si–CH₃ and 1.4 OH per nm²", "note": "This is one patch of 1.5 nm² of one glass, whose sites differ from each other and from other patches'. It has strained small rings, and hollows about 5 Å deep. Its methyls are all on top, where a real low-k film also has them inside, and often pores.", "slab's_band_edges_from_the_vacuum_eV": {"r²SCAN+rVV10": {"highest_filled": -7.73, "lowest_empty": -1.43}, "HSE06-D3(BJ)": {"highest_filled": -8.57, "lowest_empty": -1.24}}}}, "precursor_on_the_clean_surfaces": {"Cu(111)": {"cell": "0.88 nm², 64 atoms before the gas, 4×4 k-points and 540 eV", "whole_molecule": {"held_by": "9 bonds between its O and the face's Cu and 1 bond between its Ru and the face's Cu", "shortest_distances_Å": {"its O to the face's Cu": 1.97, "its Ru to the face's Cu": 2.66}, "its_most_stretched_bond": "Ru–O, by 14%", "bader_charge_of_the_bound_molecule_e": -1.94, "binding_energy_eV": {"r²SCAN+rVV10": -3.62, "rev-vdW-DF2": -2.58, "optB88-vdW": -2.7, "spread": "1.04 eV (29%)"}, "vibrations": "calculated", "desorption": {"log10_prefactor_per_second_at_250_C": 16.9, "log10_rate_constant_per_second": {"r²SCAN+rVV10": [-25.5, -17.4, -11.9], "rev-vdW-DF2": [-13.1, -7.3, -3.5], "optB88-vdW": [-14.5, -8.4, -4.4], "spread": [12.4, 10.1, 8.4]}}}, "fastest_reaction_by_r²SCAN+rVV10_at_250_C": {"equation": "RuO₄ → RuO₃* + O*", "doubts": ["Some of these results are doubtful; see the notes after them."], "sort": "scission of its Ru–O bond", "lengths_at_its_top_Å": {"Ru–O, parting": 2.71}, "bader_charge_of_the_gas's_atoms_at_its_end_e": -2.28, "reaction_energy_eV": {"r²SCAN+rVV10": -3.31, "rev-vdW-DF2": -2.19, "optB88-vdW": -2.28, "spread": "1.12 eV (34%)"}, "vibrations": "calculated", "log10_prefactor_per_second_at_250_C": 13.0, "notes_on_the_results": {"doubts": ["By r²SCAN+rVV10 at 250 °C its product mostly falls back, so its rate rests on the assumed further step, and would be higher if that is quicker, as when its parts move apart on the metal or one of them desorbs.", "One of its bonds parts where no saddle was located, so its saddle is that of another stage.", "Its reaction energy is that of a lower form of the product, to which no way was calculated."]}}}, "SiOCH": {"cell": "1.45 nm², 109 atoms before the gas, 1×1 k-points and 540 eV", "doubts": ["Some of these results are doubtful; see the notes after them."], "whole_molecule": {"held_by": "1 hydrogen bond between its O and the face's H", "shortest_distances_Å": {"its O to the face's H": 2.04}, "bader_charge_of_the_bound_molecule_e": -0.03, "binding_energy_eV": {"r²SCAN+rVV10": -0.6, "rev-vdW-DF2": -0.48, "optB88-vdW": -0.69, "HSE06-D3(BJ)": -0.7, "ωB97M-V": -0.58, "spread": "0.22 eV (37%)"}, "vibrations": "calculated", "desorption": {"log10_prefactor_per_second_at_250_C": 15.4, "log10_rate_constant_per_second": {"r²SCAN+rVV10": [9.5, 10.7, 11.4], "rev-vdW-DF2": [11.0, 11.9, 12.5], "optB88-vdW": [8.5, 9.8, 10.7], "HSE06-D3(BJ)": [8.4, 9.8, 10.6], "ωB97M-V": [9.8, 10.9, 11.6], "spread": [2.6, 2.1, 1.9]}}}, "fastest_reaction_by_r²SCAN+rVV10_at_250_C": {"equation": "C–H* + RuO₄ → C–(RuO₄·H)*", "doubts": ["Some of these results are doubtful; see the notes after them."], "sort": "addition of the face's C–H to two of its oxo ligands", "lengths_at_its_top_Å": {"C–H, parting": 1.49, "H–O, forming": 1.12, "O–C, forming": 2.27}, "bader_charge_of_the_gas's_atoms_at_its_end_e": -1.21, "reaction_energy_eV": {"r²SCAN+rVV10": -1.36, "rev-vdW-DF2": -1.07, "optB88-vdW": -1.23, "HSE06-D3(BJ)": -2.16, "ωB97M-V": -2.54, "spread": "1.47 eV (108%)"}, "vibrations": "calculated", "log10_prefactor_per_second_at_250_C": 11.5, "notes_on_the_results": {"doubts": ["Its reaction energy is that of a lower form of the product, to which no way was calculated."]}}, "other_reactions": [{"equation": "O–H* + RuO₄ → O–RuO₃(OH)*", "r²SCAN+rVV10": {"reaction_energy_eV": 0.54}, "notes_on_the_results": {"doubts": ["At 250 °C its product mostly falls back."]}}], "notes_on_the_results": {"doubts": ["The search for poses also met a reacted state at about -1.7 eV in r²SCAN+rVV10, below the bound molecule and every product on the surface that is given. No path to it is given, so the molecule may be held more firmly than these values and rates suggest."]}}}, "inhibitor_on_the_clean_surfaces": {"Cu(111)": {"cell": "0.88 nm², 64 atoms before the gas, 4×4 k-points and 510 eV", "whole_molecule": {"held_by": "1 bond between its S and the face's Cu", "shortest_distances_Å": {"its S to the face's Cu": 2.34}, "bader_charge_of_the_bound_molecule_e": 0.08, "binding_energy_eV": {"r²SCAN+rVV10": -0.93, "rev-vdW-DF2": -0.74, "optB88-vdW": -0.78, "spread": "0.19 eV (20%)"}, "vibrations": "calculated", "desorption": {"log10_prefactor_per_second_at_250_C": 16.3, "log10_rate_constant_per_second": {"r²SCAN+rVV10": [6.3, 8.3, 9.5], "rev-vdW-DF2": [8.6, 10.1, 11.1], "optB88-vdW": [8.1, 9.7, 10.7], "spread": [2.3, 1.8, 1.6]}}}, "fastest_reaction_by_r²SCAN+rVV10_at_250_C": {"equation": "EtSH → SEt* + H*, by S–H scission", "doubts": ["Some of these results are doubtful; see the notes after them."], "sort": "scission of its S–H bond", "lengths_at_its_top_Å": {"S–H, parting": 1.68}, "bader_charge_of_the_gas's_atoms_at_its_end_e": -0.66, "reaction_energy_eV": {"r²SCAN+rVV10": -1.72, "rev-vdW-DF2": -1.29, "optB88-vdW": -1.27, "spread": "0.45 eV (26%)"}, "vibrations": "calculated", "log10_prefactor_per_second_at_250_C": 13.0, "notes_on_the_results": {"doubts": ["By r²SCAN+rVV10 at 250 °C its H could return within a second, so its rate holds only if that H is carried off.", "Its reaction energy is that of a lower form of the product, to which no way was calculated."]}}, "other_reactions": [{"equation": "EtSH → SH* + C₂H₅*", "r²SCAN+rVV10": {"reaction_energy_eV": -1.15}, "notes_on_the_results": {"doubts": ["At 250 °C its product mostly falls back."]}}]}, "SiOCH": {"cell": "1.45 nm², 109 atoms before the gas, 1×1 k-points and 540 eV", "whole_molecule": {"held_by": "1 hydrogen bond between its S and the face's H", "shortest_distances_Å": {"its S to the face's H": 2.31}, "bader_charge_of_the_bound_molecule_e": 0.04, "binding_energy_eV": {"r²SCAN+rVV10": -0.62, "rev-vdW-DF2": -0.61, "optB88-vdW": -0.78, "HSE06-D3(BJ)": -0.71, "ωB97M-V": -0.63, "spread": "0.17 eV (27%)"}, "vibrations": "calculated", "desorption": {"log10_prefactor_per_second_at_250_C": 16.0, "log10_rate_constant_per_second": {"r²SCAN+rVV10": [9.9, 11.1, 11.9], "rev-vdW-DF2": [10.2, 11.3, 12.0], "optB88-vdW": [8.1, 9.6, 10.6], "HSE06-D3(BJ)": [8.9, 10.3, 11.2], "ωB97M-V": [9.8, 11.0, 11.8], "spread": [2.1, 1.7, 1.4]}}}, "fastest_reaction_by_r²SCAN+rVV10_at_250_C": {"equation": "OH* + EtSH → SEt* + H₂O", "sort": "condensation of its S–H with the face's O–H group", "lengths_at_its_top_Å": {"S–H, parting": 1.77, "Si–O, parting": 1.8, "H–O, forming": 1.11, "Si–S, forming": 2.4}, "reaction_energy_with_the_by_product_in_the_gas_eV": {"r²SCAN+rVV10": 0.39, "rev-vdW-DF2": 0.34, "optB88-vdW": 0.28, "HSE06-D3(BJ)": 0.25, "ωB97M-V": 0.36, "spread": "0.14 eV (36%)"}, "desorption_barrier_of_the_by_product_eV": {"r²SCAN+rVV10": 0.36, "rev-vdW-DF2": 0.3, "optB88-vdW": 0.37, "HSE06-D3(BJ)": 0.32, "ωB97M-V": 0.33, "spread": "0.07 eV (19%)"}, "vibrations": "calculated and estimated", "log10_prefactor_per_second_at_250_C": 11.5}, "other_reactions": [{"equation": "EtSH → SEt* + H*, by S–H scission, opening one of the face's Si–O bonds", "r²SCAN+rVV10": {"reaction_energy_eV": -0.34}, "notes_on_the_results": {"doubts": ["At 250 °C its product mostly falls back."]}}]}}, "inhibitor_layers": {"Cu(111)": {"form": "a layer of C₂H₅S from EtSH, held by S–Cu bonds (EtSH → C₂H₅S* + ½ H₂)", "molecules_in_the_cell": 9, "molecules_per_nm2": 6.1, "height_Å": 5.3, "bonds_to_the_face": {"S–Cu": {"for_each_molecule": 3.0, "mean_Å": 2.32}}, "share_of_the_face_hidden_from_above": 0.97, "widest_opening_from_above_Å": 0.5, "widest_opening_with_one_missing_Å": 2.8, "energy_of_adding_the_first_eV": {"r²SCAN+rVV10": -1.36, "rev-vdW-DF2": -1.1, "optB88-vdW": -1.13, "spread": "0.26 eV (19%)"}, "loss_by_heat": {"equation": "C₂H₅S* → C₂H₅* + S*", "doubts": ["Some of these results are doubtful; see the notes after them."], "reaction_energy_eV": {"r²SCAN+rVV10": 0.7, "rev-vdW-DF2": 0.58, "optB88-vdW": 0.44, "spread": "0.26 eV (37%)"}, "vibrations": "calculated and estimated", "notes_on_the_results": {"doubts": ["By r²SCAN+rVV10 at 250 °C its product mostly falls back, so its rate of crossing is an upper limit on its decomposing by this path.", "A stretch of its way has no located saddle, and a higher one may lie there.", "In C₂H₅S* → C₂H₅* + S* nothing was followed to the gas. Its products lie where the path ended, which may be far above their lowest places. So the molecule may decompose nearly as fast as it crosses that top.", "At the top of C₂H₅S* → C₂H₅* + S* one of the face's Cu atoms is pulled 2.0 Å out of it. The top's energy includes that, so it isn't the reaction's on a flat face."]}}, "loss_by_H₂": {"equation": "C₂H₅S* + H₂ → EtSH + H*", "doubts": ["Some of these results are doubtful; see the notes after them."], "reaction_energy_with_the_by_product_in_the_gas_eV": {"r²SCAN+rVV10": 1.19, "rev-vdW-DF2": 1.07, "optB88-vdW": 1.14, "spread": "0.12 eV (10%)"}, "vibrations": "calculated", "log10_rate_per_molecule_per_second": {"r²SCAN+rVV10": [-7.4, -5.2, -3.8], "rev-vdW-DF2": [-7.6, -5.4, -3.9], "optB88-vdW": [-8.1, -5.8, -4.2], "spread": [0.7, 0.6, 0.4]}, "notes_on_the_results": {"doubts": ["A stretch of its way has no located saddle, and a higher one may lie there."]}}}, "SiOCH": {"no_layer": "No layer was built, since by r²SCAN+rVV10 the whole molecule leaves within a second even at 100 °C, and no reaction that was found would leave a lasting product within an hour at 1 kPa and up to 400 °C."}}, "precursor_on_a_full_layer": {"Cu(111)": {"note": "These take the layer as given, though r²SCAN+rVV10 doesn't show it to stay at 250 or 350 °C.", "cell": "1.48 nm², with 180 atoms in the slab and its layer, 2×2 k-points and a cutoff of 540 eV", "doubts": ["Some of these results are doubtful; see the notes after them."], "not_searched": ["The products of scission of its Ru–O bond didn't keep their bonds as DFT relaxed them."], "whole_molecule": {"held_by": "the charge that it has traded with the surface, with no bond or hydrogen bond, going by distances", "shortest_distances_Å": {"its O to an inhibitor's H": 2.44}, "height_of_its_Ru_above_the_undisturbed_layer's_highest_heavy_atom_Å": 2.3, "bader_charge_of_the_bound_molecule_e": -0.6, "binding_energy_eV": {"r²SCAN+rVV10": -1.06, "rev-vdW-DF2": -0.85, "optB88-vdW": -1.0, "spread": "0.21 eV (20%)"}, "vibrations": "estimated", "desorption": {"log10_prefactor_per_second_at_250_C": 15.4, "log10_rate_constant_per_second": {"r²SCAN+rVV10": [4.0, 6.2, 7.7], "rev-vdW-DF2": [6.5, 8.3, 9.4], "optB88-vdW": [4.8, 6.9, 8.2], "spread": [2.5, 2.1, 1.7]}}}, "fastest_reaction_by_r²SCAN+rVV10_at_250_C": {"equation": "[C₂H₄S]H* + RuO₄ → [C₂H₄S]ORuO₂(OH)*, where the inhibitor's group is in square brackets", "doubts": ["Some of these results are doubtful; see the notes after them."], "sort": "an attack at a C–H bond of the inhibitor's, whose carbon is bonded to C and S", "lengths_at_its_top_Å": {"C–H, parting": 1.55, "H–O, forming": 1.07, "C–O, forming": 2.88}, "reaction_energy_eV": {"r²SCAN+rVV10": -1.83, "rev-vdW-DF2": -1.22, "optB88-vdW": -1.45, "spread": "0.61 eV (33%)"}, "vibrations": "estimated", "log10_prefactor_per_second_at_250_C": 11.6, "notes_on_the_results": {"doubts": ["Its product has a RuC₂H₅O₄ with no bond to the face or the layer. Whether that would stay wasn't calculated.", "Other bonds changed too, or an inhibitor was pushed up, and the energies include that."]}}, "notes_on_the_results": {"doubts": ["The bound precursor is partly or wholly an ion, with no bond to the face or the layer. Such ions repel, so this binding holds only for about one to a cell, and doesn't show that they would fill the sites. No hybrid checked that transfer of charge, which semilocal functionals tend to overstate."]}}}, "precursor_on_a_layer_with_one_molecule_missing": {"Cu(111)": {"note": "These take the layer as given, though r²SCAN+rVV10 doesn't show it to stay at 250 or 350 °C.", "cell": "1.48 nm², with 172 atoms in the slab and its layer, 2×2 k-points and a cutoff of 540 eV", "doubts": ["Some of these results are doubtful; see the notes after them."], "not_searched": ["No further reaction was searched, since in the learned potential the precursor reacts freely with the face itself."], "whole_molecule": {"held_by": "bonding of its O to the face's Cu", "shortest_distances_Å": {"its O to the face's Cu": 1.9}, "height_of_its_Ru_above_the_undisturbed_layer's_highest_heavy_atom_Å": -1.5, "bader_charge_of_the_bound_molecule_e": -1.48, "binding_energy_eV": {"r²SCAN+rVV10": -3.02, "rev-vdW-DF2": -2.25, "optB88-vdW": -2.48, "spread": "0.77 eV (25%)"}, "vibrations": "estimated", "desorption": {"log10_prefactor_per_second_at_250_C": 17.0, "log10_rate_constant_per_second": {"r²SCAN+rVV10": [-18.8, -11.9, -7.3], "rev-vdW-DF2": [-9.7, -4.5, -1.1], "optB88-vdW": [-12.4, -6.7, -2.9], "spread": [9.1, 7.4, 6.2]}}}, "notes_on_the_results": {"doubts": ["The search moved inhibitors by up to 1.6 Å across the face, and the energies include that. No barrier to those moves was calculated, so the layer may block more than this shows."]}}}, "comparison": {"about": "These are calculated steps on ideal slabs, and no forecast of whether or where a film grows, even where the methods agree. A rule that we built on such steps called 22 of 50 published cases of selective deposition rightly (44%), where always saying “no selectivity” gets 25. What follows comes from the same states as the rates above. The precursor's uptake is how often an empty site gains it for at least a second. Where the bound molecule stays that long, every collision is assumed to count, less any that a calculated saddle before that state turns back. Otherwise it's the collisions times the chance of its likeliest reaction that leaves its central atom there. It has a range where a product can fall back or carry that atom off, or where the whole molecule, if it ignored its neighbours, would fill most sites but leaves within a second, as the further step that uses that state up takes a second or no time. Where r²SCAN+rVV10 has a by-product leave within that second, its calculated exit is the further step, and gives no range. By our own criterion the inhibitor stays where a lone molecule takes the layer's form within 100 s at 100 Pa, and then can't return to the gas within a second. A form that loses an H to a metal, or an acidic one to a bare metallic nitride's N or a metal's adsorbed O (whose hop to the metal is assumed), stays instead unless it's over 0.2 eV uphill in free energy, with that H adsorbed or gone as H₂ at 0.1 Pa, and always where we lack the H's energy. The layer is then taken to be complete, unless heat removes one of its molecules, or takes one over the top of a scission on a metal (other than a β hydrogen's), within a second, which may only thin it, and the precursor then has no rate. Nor has it where a form that wouldn't last crosses such a top, or loses one of two fragments other than H, sooner than it returns to the gas. Otherwise, where no form stays the surface is taken to be clean, though a few molecules may still break there, and where only another form does, whose layer wasn't calculated, the precursor has no rate. A layer is full by our own cut-off on what a further molecule gains, and a missing molecule's site is as it was before the inhibitor came. Further bonds, cross-links and reactions of a molecule's leftover ligands are left out, and only a few sorts of loss were searched. A form that has given off a by-product is assumed not to return, though on a hydroxylated oxide it might, by taking a neighbouring OH's proton.", "the_inhibitor's_fate": {"Cu(111)": {"rev-vdW-DF2": ["thins or decomposes", "thins or decomposes", "thins or decomposes"], "optB88-vdW": ["thins or decomposes", "thins or decomposes", "thins or decomposes"]}, "SiOCH": {"r²SCAN+rVV10": ["reacts too slowly to stay", "reacts too slowly to stay", "reacts too slowly to stay"], "rev-vdW-DF2": ["reacts too slowly to stay", "reacts too slowly to stay", "reacts too slowly to stay"], "optB88-vdW": ["reacts too slowly to stay", "reacts too slowly to stay", "reacts too slowly to stay"], "HSE06-D3(BJ)": ["reacts too slowly to stay", "reacts too slowly to stay", "reacts too slowly to stay"], "ωB97M-V": ["reacts too slowly to stay", "reacts too slowly to stay", "reacts too slowly to stay"]}}, "log10_of_the_precursor's_uptake_on_Cu(111)_over_that_on_SiOCH": {"without the inhibitor": {"r²SCAN+rVV10": [11.5, 10.2], "rev-vdW-DF2": [13.8, 11.9, 10.6], "optB88-vdW": [12.0, 10.5, 9.5]}}, "at_250_C": {"without the inhibitor": "By r²SCAN+rVV10, on Cu(111) the precursor binds by 3.6 eV and stays, and is assumed to be taken up at every collision, which is an upper limit, as any barrier on its way in is left out. On SiOCH the precursor is taken up by reacting (C–H* + RuO₄ → C–(RuO₄·H)*), at about 10^-7 s⁻¹. On SiOCH a reaction whose path wasn't found could be faster. Its calculated uptake is at least tenfold faster on Cu(111) by all 3 methods."}}, "run_times": {"about": "Measured hours of all the calculations that this pair draws on, most of which other records share. A card is a GPU.", "programs": ["dft", "dft", "PET-MAD-S 1.6.0", "simple-dftd3 1.7"], "r²SCAN+rVV10": {"core_hours": 2058.08}, "rev-vdW-DF2": {"core_hours": 187.54}, "optB88-vdW": {"core_hours": 193.71}, "HSE06-D3(BJ)": {"core_hours": 0.11, "card_hours": 0.09}, "ωB97M-V": {"core_hours": 0.29, "card_hours": 0.17}, "searches, and other runs": {"core_hours": 480.7, "card_hours": 0.21}}}